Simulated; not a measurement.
{"formula": "CdAl2Cl8", "space_group": "Pc", "property": "band gap under pressure", "method": {"name": "r²SCAN+rVV10, from cells of slightly less and more volume with the shape and atoms relaxed, at 0 K", "program": "dft", "known_error": "In our tests of r²SCAN on nine mostly stiff crystals without moments, the gap's dE/d ln V was on average 1.0 eV from the measured one and its dE/dP 7 meV per GPa, though a soft crystal's error per GPa can be many times that."}, "notes": ["Its molecules, chains or layers are only weakly bound to one another, so the modulus, and any slope per GPa, is rough.", "The remaining notes are on the crystal's structure and ground state.", "The gap of a halide in r²SCAN+rVV10 is typically 25 to 35% too narrow, by our tests."], "structure": {"cell": {"a": 7.032, "b": 6.434, "c": 12.78, "beta": 92.75}, "sites": [["Cd", "2a", 0, 0.2508, 0], ["Al", "2a", 0.1494, 0.0667, 0.2403], ["Al", "2a", 0.5613, 0.4372, 0.0439], ["Cl", "2a", 0.0518, 0.3788, 0.2009], ["Cl", "2a", 0.1627, 0.0757, 0.5854], ["Cl", "2a", 0.302, 0.4468, 0.9431], ["Cl", "2a", 0.4072, 0.0594, 0.3279], ["Cl", "2a", 0.535, 0.4148, 0.6877], ["Cl", "2a", 0.6577, 0.1177, 0.0602], ["Cl", "2a", 0.7841, 0.4231, 0.4533], ["Cl", "2a", 0.9182, 0.0881, 0.8164]], "relaxed_in": "r²SCAN+rVV10", "starting_structure": "a calculated one from the Materials Project"}, "values": {"gap_slope_with_pressure_meV_per_GPa": 77.2, "gap_slope_with_log_volume_eV": -1.03, "least_direct_gap_slope_with_log_volume_eV": -1.03, "hydrostatic_bulk_modulus_GPa": 13.3}, "ground_state": {"method": "r²SCAN+rVV10", "program": "dft", "energy_above_hull_meV_per_atom": 20, "band_gap_eV": 4.58, "magnetic_order": "none"}, "notes_on_the_results": {"notes": ["With 2% less and more volume (steps of 0.02 in ln V), and the shape and atoms relaxed, the pressure changes by +0.29 and −0.24 GPa, which is a bulk modulus of 13.3 GPa. Each 1% of volume changes a by 0.17%, b by 0.57% and c by 0.26%, and the angles too.", "The r²SCAN+rVV10 gap changes by +21 meV when squeezed and by −20 meV when stretched, so dE/d ln V is −1.03 eV and dE/dP is 77.2 meV per GPa.", "The gap stays direct, so the least direct gap has nearly the same slope."]}, "run_times": {"this_property": ["r²SCAN+rVV10 relaxation in a fixed cell, 7 runs (22 atoms, 64 k-points): from 19 s (1 step) to 66 s (5 steps) on 16 vCPUs (AMD EPYC), summing to 5.1 min.", "r²SCAN+rVV10 single point with band energies, 3 runs (22 atoms, 18 k-points, bands at 38 k-points): 18 to 25 s each on 16 vCPUs (AMD EPYC), summing to 66 s.", "Together these used 99 vCPU-minutes."]}}